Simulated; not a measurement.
{"formula": "CeAgSi2", "space_group": "Cmcm", "property": "Bader charges", "method": {"name": "r²SCAN, with Bader's analysis of the density", "program": "our DFT code", "known_error": "In our tests on over 100 crystals, our DFT code's and VASP's mean charges of an element differed by 0.01 e in the median, and by about 0.3 e at most, in perchlorates, where our DFT code's match a calculation with all the electrons."}, "notes": ["Sites are numbered by element in the order of the structure's list, and are given only where an element's atoms differ by 0.05 e or more.", "A Bader charge is not an oxidation state: in a salt it's usually smaller, and in an alloy it also counts how the atoms share the space.", "Our own script averages the atoms' charges, and gives any maximum of the density on a bond between two like atoms of a non-metal or metalloid to those atoms.", "Electrons between the atoms, as in an electride, count as an atom's unless the density has a maximum there.", "The remaining notes are on the crystal's structure and ground state.", "r²SCAN leaves the 4f electron of trivalent Ce at the Fermi level, which can make an insulator a metal. A partly filled 4f shell has several states in r²SCAN, and a calculation can end in one that is up to 0.1 eV per atom above the lowest.", "r²SCAN can give a metal moments that are too large, or that the real one lacks, and can choose the wrong order."], "structure": {"cell": {"a": 4.239, "b": 17.54, "c": 4.244}, "sites": [["Ce", "4c", 0, 0.0976, 0.25], ["Ag", "4c", 0, 0.7518, 0.25], ["Si", "4c", 0, 0.3357, 0.25], ["Si", "4c", 0, 0.4676, 0.25]], "relaxed_in": "r²SCAN", "starting_structure": "a calculated one from the Materials Project"}, "values": {"mean_charges_e": {"Ce": 1.45, "Ag": -0.32, "Si": -0.56}, "charges_of_unlike_sites_e": {"Si1": -0.36, "Si2": -0.77}, "mean_basin_volumes_Å3": {"Ce": 21.1, "Ag": 18.9, "Si": 19.5}}, "ground_state": {"method": "r²SCAN", "program": "our DFT code", "energy_above_hull_meV_per_atom": 0, "magnetic_order": "antiferromagnetic"}, "run_times": {"this_property": ["Our DFT code, r²SCAN single point with Bader charges (16 atoms, 294 k-points, spin-polarised): 3.1 min on 16 vCPUs (AMD EPYC)."]}}